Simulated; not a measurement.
{"formula": "Pt2AgB2", "space_group": "I4/mmm", "property": "optical response and colour of a metal", "method": {"name": "r²SCAN", "program": "dft", "known_error": "In our tests on 21 metals, its reflectance near 633 nm missed the measured one by 4 percentage points in the median, but by 19 to 28 in copper, TiN and AuAl₂, and in an earlier test by 38 in VN."}, "notes": ["The spectrum is that of independent particles, without local fields or spin–orbit coupling. The free electrons' damping isn't calculated, but taken as 0.1 eV. The transitions between bands are smeared by 0.1 eV, and their lifetimes, which would smooth peaks and dips, are left out.", "A reflectance is a flat surface's at normal incidence, and the colour is that of its mirror reflection in daylight. They and ε are means over polarisations. The film is free-standing and has that mean ε, and the sunlight is AM1.5G. The sphere is far smaller than the wavelength, and a value for a range is a mean over photon energy. The dip is the lowest clear local minimum from 390 to 750 nm, and its place is only rough.", "r²SCAN puts the filled d bands of Ag too high, so any transitions from them begin too low, in a true metal by some tenths of an eV.", "The lowest plasmon is taken as the first energy at which ε₁ rises through zero with an ε₂ under 2, or under 5 if that zero is sharp. The strongest peak of energy loss can lie far higher. Over 8 eV ε₁ often grazes zero, so the plasmon can be many eV wide, and another zero could have counted. Its energy hasn't been tested against measurement."], "structure": {"cell": {"a": 3.185, "c": 12.568}, "sites": [["Pt", "4e", 0, 0, 0.362], ["Ag", "2a", 0, 0, 0], ["B", "4d", 0, 0.5, 0.25]], "relaxed_in": "r²SCAN", "starting_structure": "a calculated one from the Alexandria database"}, "values": {"unscreened_plasma_energy_of_free_electrons_eV": 5.95, "least_unscreened_plasma_energy_over_polarisations_eV": 3.99, "polarisation_of_plasmon_and_onset": "across c", "lowest_plasmon_eV": 15.59, "interband_onset_eV": null, "reflectance_percent": {"450 nm": 52, "550 nm": 53, "633 nm": 45, "650 nm": 44}, "permittivity_at_633_nm": {"ε1": 10, "ε2": 16}, "dip_in_reflectance": {"wavelength_nm": 740, "reflectance_percent": 41}, "interband_ε2": {"0.5 eV": 11, "0.75 eV": 3.3, "1 eV": 4.6, "1.25 eV": 9.9, "1.5 eV": 9.9, "2 eV": 16, "3 eV": 17, "5 eV": 7.5}, "colour_CIELAB": {"L*": 77, "a*": -4, "b*": -1, "C*": 4}, "sunlight_absorbed_by_an_opaque_piece_percent": 44, "daylight_through_a_10_nm_film_percent": 22, "width_of_hyperbolic_range_eV": 0.3, "absorption_of_a_small_sphere_in_water_um2_per_um3": {"400 to 700 nm": 13, "700 to 1350 nm": 7.7}, "mean_interband_ε2_from_800_to_2500_nm": 6.8}, "ground_state": {"method": "r²SCAN", "program": "dft", "energy_above_hull_meV_per_atom": 62, "magnetic_order": "none"}, "notes_on_the_results": {"notes": ["The free electrons' plasma energy is 5.95 eV (6.7 across c and 4.0 along c). The plasmon is given for light polarised across c, where the crystal conducts best. That polarisation's ε₁ first rises through zero at 1.59 eV, but with an ε₂ of 9.2 that is too damped to count as a plasmon. The lowest zero that is sharp, or has little loss, is the plasmon at 15.59 eV.", "Up to 8 eV, the mean ε₂ of the transitions between bands has local peaks of 21 at 2.3 eV and 9.8 at 5.4 eV. For light polarised across c, the ε₂ of the transitions between bands is already over 1 at 0.3 eV, the lowest energy that is looked at, so no onset is given. A clear window, in which it stays under 1 just above the plasmon, is looked for only where the plasmon lies under 5 eV.", "At 633 nm, depending on the polarisation, it reflects 44% across c and 47% along c, a contrast of 3 points.", "Between 0.5 and 5 eV, a small sphere of it in water absorbs with its most prominent peak at 1.51 eV, where its cross-section for each volume is 13 μm² per μm³ and ε is −2.7 + 8.9i for the polarisation that absorbs most. By 5 eV that cross-section has risen further, to 59. The sphere's plasmon needs ε₁ near −3.5 and a small ε₂.", "From 0.99 eV to 1.29 eV the crystal is hyperbolic: ε₁ is negative for one polarisation and positive for another, and in both larger in size than ε₂. The loss matters least at 1.08 eV, where ε is −20 + 8.7i across c and 13 + 11i along c. Its lower end is set by the positive ε₁, and just beyond it ε is 9.6 + 9.7i along c. Its upper end is set by the negative ε₁, and just beyond it ε is −10 + 10i across c."]}, "run_times": {"this_property": ["r²SCAN single point with independent-particle optics (5 atoms, 1,125 k-points, 63 bands, k·p interpolation between the k-points): 40 s on 4 vCPUs (AMD EPYC)."]}}